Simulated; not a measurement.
{"formula": "ZnCr2O4", "space_group": "Fd-3m", "property": "relaxed structure and ground state", "method": {"name": "MS2", "program": "VASP 6.6.1", "in_general": "The crystal is relaxed with density functional theory in VASP, a plane-wave PAW code, using MS2, a meta-GGA functional, with spin. DFT starts from a learned potential's guess (PET-MAD or PET-OMat) where that lies near the starting structure, and from the starting structure too where the guess goes far. A few collinear magnetic orders are tried wherever a moment survives, and the relaxation keeps the starting symmetry unless such an order lowers it. All this is at 0 K, for perfectly ordered crystals, without zero-point energy, spin–orbit coupling, a Hubbard U or long-range dispersion forces. VASP gives the energies, forces and stresses, and our own optimiser moves the atoms and the cell, with the stress corrected for the finite cutoff. In our tests, runs on one structure settled in states up to 0.17 eV per atom apart, and volumes were up to 8% too small."}, "values": {"volume_Å3_per_atom": 10.26, "density_g_per_cm3": 5.4, "formation_energy_eV_per_atom": -2.155, "band_gap_eV": 2.83, "least_direct_gap_eV": 2.85, "magnetic_order": "antiferromagnetic", "net_spin_moment_μB_per_formula_unit": 0.0, "largest_atomic_spin_moment_μB": 2.36}, "structure": {"origin_choice": 2, "cell": {"a": 8.312}, "sites": [["Zn", "8a", 0.125, 0.125, 0.125], ["Cr", "16d", 0.5, 0.5, 0.5], ["O", "32e", 0.2611, 0.2611, 0.2611]], "relaxed_in": "MS2", "starting_structure": "a measured one from the Crystallography Open Database", "before_relaxation": {"space_group": "Fd-3m", "origin_choice": 2, "cell": {"a": 8.329}, "sites": [["Zn", "8a", 0.125, 0.125, 0.125], ["Cr", "16d", 0.5, 0.5, 0.5], ["O", "32e", 0.2666, 0.2666, 0.2666]]}}, "measured": ["Measured at 298 K: a = 8.329 Å (Levy, American Mineralogist, 2005; COD 9003703). The relaxed volume is 0.6% smaller. In the measured cell, the relaxed fractional coordinates put every atom within 0.08 Å of its measured place. One Zn atom's 4 nearest O in the measured crystal lie at a mean of 2.04 Å, and in the relaxed one the same atoms lie at a mean of 1.96 Å. Either the calculation or the measurement may be at fault, since published coordinates are often much less sure than the cell."], "notes_on_the_results": {"notes": ["Relaxed ZnCr₂O₄: space group Fd-3m, 14 atoms in the primitive cell, 10.26 Å³ per atom, 5.40 g/cm³", "Neighbours: Zn has 4 O at 1.96 Å [ZnO₄ tetrahedron]. Cr has 6 O at 1.99 Å [CrO₆ octahedron, angles 85 to 95°]. O has 1 Zn at 1.96 Å and 3 Cr at 1.99 Å. The shortest Cr–Cr distance is 2.94 Å, Zn–Cr 3.45 Å and Zn–Zn 3.60 Å.", "Formation energy: −2.155 eV per atom, from hcp Zn (space group P6_3/mmc), antiferromagnetic bcc Cr (space group Im-3m) and O₂ molecules.", "Magnetism: antiferromagnetic, with no net moment. Spins are opposed in 2/3 of the Cr–Cr pairs at 2.94 Å. The spins form (210) layers 0.9 Å apart, two up and two down. The moments within atomic spheres, whose radii are about 0.4 of each atom's shortest bond and so grow with it, are Cr ±2.36 μB.", "This is the lowest state found from six collinear starts. On the structure relaxed from parallel spins, rougher runs with fewer k-points give the states these energies in meV per Cr, by the share of Cr–Cr pairs that are opposed: this order (2/3 at 2.95 Å and 1/3 at 5.10 Å), −44; 2/3 at 2.95 Å and 2/3 at 5.10 Å, −42; half at 2.95 Å and half at 5.10 Å, −32; 1/3 at 2.95 Å and 2/3 at 5.10 Å, −23; parallel, 0. With each relaxed and with the full k-points, this state lies 50 meV per Cr below parallel spins. The list leaves out the state without moments, which lies at +2005.", "This order strains the crystal by up to 0.4% and shifts atoms by up to 0.01 Å, which is averaged out in the structure above.", "Band gap (MS2): 2.83 eV, indirect. The least direct gap is 2.85 eV. That is in the zone of the magnetic cell, which is twice as large as the crystal's primitive cell and folds its bands."]}, "run_times": {"this_calculation": ["VASP, MS2 single point, 10 runs: from 98 s (14 atoms, 3×3×3 k-mesh, light settings) to 21 min (28 atoms, 32 k-points, spin-polarised, light settings) on 4 vCPUs, summing to 81 min.", "VASP, MS2 single point (28 atoms, 72 k-points, spin-polarised): 13 min on 16 vCPUs (AMD EPYC).", "The learned potential PET-OMat, finite-difference Hessian to precondition DFT's relaxation, 2 runs: 9 s (14 atoms) and 10 s (28 atoms) on 4 vCPUs (AMD EPYC).", "VASP, MS2 relaxation, 2 runs (3×3×3 k-mesh, spin-polarised, 3 steps): 6.0 min (14 atoms) and 24 min (28 atoms) on 16 vCPUs.", "VASP, MS2 single point with band energies (28 atoms, 72 k-points, bands at 99 k-points, spin-polarised): 55 min on 16 vCPUs (Intel Xeon).", "Together these used 31 vCPU-hours."]}}